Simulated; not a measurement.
{"formula": "PaON", "space_group": "Pnma", "property": "relaxed structure and formation energy", "method": {"name": "r²SCAN", "program": "dft", "known_error": "On compounds of Pa to Cm in our tests, with or without rVV10, it missed over 50 measured formation enthalpies by 0.07 to 0.08 eV per atom and 147 volumes by 2.2% on average. Its competing phases and elements may have used any of our builds. Put on one zero, their energies agreed within 0.13 meV per atom in nine of ten, but about one magnetic run in fifty ended in another state."}, "notes": ["A learned potential took the relaxation's first steps, and DFT finished it. No distortion of lower symmetry was looked for, except any that an order of spins or orbitals brings, so the crystal may be unstable against one.", "The values with spin–orbit coupling rest on a further run, with no atom moved. All the others leave it out. With Pa to Cm we haven't tested the coupling's effect on the formation energy against measurement, and it can differ much between functionals and between programs.", "The hull is built from a list of measured and predicted phases of these elements, in the same method. Most of those were relaxed by a learned potential and then loosely by DFT, which in a few left the potential's cell as it was.", "In our tests the cohesive energies of Th to Cm missed by up to 1 eV per atom.", "The formation energy is relative to tetragonal Pa, O₂ molecules and N₂ molecules.", "Our list of phases has no other structure of this formula, so none was compared.", "Few compounds of Pa have been made, so a missing competing phase is likelier than usual.", "Protactinium has no stable isotope, so this crystal is radioactive.", "Where empty 5f levels set the gap, that in r²SCAN can be far narrower than a hybrid functional's, and we haven't tested it against measurement."], "structure": {"cell": {"a": 7.622, "b": 3.822, "c": 5.416}, "sites": [["Pa", "4c", 0.1259, 0.25, 0.2366], ["O", "4c", 0.3818, 0.25, 0.9865], ["N", "4c", 0.3702, 0.25, 0.4864]], "relaxed_in": "r²SCAN", "before_relaxation": {"source": "a calculated one from the Alexandria database", "space_group": "Pnma", "cell": {"a": 7.651, "b": 3.831, "c": 5.434}, "sites": [["Pa", "4c", 0.1261, 0.25, 0.2361], ["O", "4c", 0.3812, 0.25, 0.9869], ["N", "4c", 0.3707, 0.25, 0.4869]]}}, "values": {"formation_energy_eV_per_atom": -3.02, "energy_above_hull_meV_per_atom": 0, "cohesive_energy_eV_per_atom": 7.69, "band_gap_eV": 2.19, "gap_is_direct": false, "least_direct_gap_eV": 2.38, "density_g_per_cm3": 10.99, "volume_Å3_per_atom": 13.15, "magnetic_order": "none", "formation_energy_with_spin_orbit_eV_per_atom": -3.044, "band_gap_with_spin_orbit_eV": 2.12, "least_direct_gap_with_spin_orbit_eV": 2.31, "dimensions_of_bonding": 3, "is_polar": false, "nearest_neighbours_Å": {"Pa–N": 2.29, "Pa–O": 2.34}, "neighbours": {"Pa": "4 N (1 at 2.29, 1 at 2.30 and 2 at 2.34 Å) and 4 O (2 at 2.34, 1 at 2.37 and 1 at 2.39 Å) [PaN₄O₄ cube]", "O": "4 Pa (2 at 2.34, 1 at 2.37 and 1 at 2.39 Å)", "N": "4 Pa (1 at 2.29, 1 at 2.30 and 2 at 2.34 Å)"}, "shortest_distances_of_other_pairs_Å": {"Pa–Pa": 3.73}, "lowest_mixture_of_other_formulas": [{"formula": "Pa2O3N", "space_group": "P-4m2", "share_of_atoms": 0.609, "formation_energy_eV_per_atom": -3.446, "structure_is_from": "our own calculations"}, {"formula": "Pa9O2N14", "space_group": "P-3", "share_of_atoms": 0.362, "formation_energy_eV_per_atom": -2.15, "structure_is_from": "Alexandria"}, {"formula": "N2", "space_group": "Pa-3", "share_of_atoms": 0.029, "formation_energy_eV_per_atom": -0.016, "structure_is_from": "the Materials Project"}], "energy_above_that_mixture_meV_per_atom": -143}, "notes_on_the_results": {"notes": ["Through its 4 O and 4 N, Pa shares edges with 12 Pa.", "The relaxed crystal is itself among the listed phases, one from Alexandria.", "No moments survive from a start with parallel spins.", "The band gap is indirect, from a point near k = (0, 0.43, 0) to the zone-boundary point k = (0, 0, 0.5). The least direct gap lies at a point near k = (0, 0.4, 0). Here k is in the reciprocal axes of the conventional cell."]}, "run_times": {"relaxation_and_ground_state": ["The learned potential PET-MAD, first guess at the structure, which DFT may not use (12 atoms): 10 s on 4 vCPUs (Intel Xeon).", "r²SCAN single point, 3 runs (12 atoms): from 6 s (36 k-points) to 22 s (60 k-points, spin-polarised) on 4 vCPUs, summing to 42 s.", "r²SCAN relaxation (12 atoms, 60 k-points, 7 steps): 16 s on 4 vCPUs (AMD EPYC).", "r²SCAN single point with band energies, 4 runs (12 atoms, 60 k-points): from 7 s (bands at 5 k-points) to 12 s (bands at 88 k-points) on 4 vCPUs, summing to 38 s.", "r²SCAN+SOC single point with band energies (12 atoms, 36 k-points, bands at 15 k-points): 8 s on 16 vCPUs (AMD EPYC).", "Together these used 9.2 vCPU-minutes."]}}